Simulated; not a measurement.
{"reaction": "Ta(NtBu)(NEt2)3 + SiH4 → Ta(NtBu)H(NEt2)2 + SiH3(NEt2)", "what": "Exchange of NEt2 in (tert-butylimido)tris(diethylamido)tantalum (TBTDET) with SiH4, giving the hydride and SiH3–NEt2, in the gas", "ligands": {"NtBu": "tert-butylimido", "NEt2": "diethylamido"}, "about": "Each species is calculated as one uncharged molecule in vacuum, in its lowest form found, whatever its form in a real solid, liquid or vapour. Molecules are chosen to fill series, and some have never been made.", "series": ["Exchange of X in Ta(NtBu)X3 with SiH4, giving the hydride and SiH3–X, in the gas", "Exchange of NEt2 in Ta(NtBu)(NEt2)3 with a co-reactant, in the gas"], "method": {"program": "The DFT code, in Gaussian basis sets, with all electrons and scalar relativity (X2C).", "structures": "Shapes, conformers and spins were searched with the learned potential OrbMol-v2. The lowest few of each spin were then relaxed in PBE0-D3(BJ), which also gave the harmonic vibrations. That used x2c-TZVPPall on C and H, and the energies' basis on other atoms.", "energies": "Single points on those structures, each with a search for lower electronic states, in x2c-TZVPPall (quadruple zeta from K on) with added diffuse functions, and with no counterpoise correction. Open shells are unrestricted, and so is a singlet where that lowers it. Each species has the spin that is lowest in ωB97M-V, which is the main method. ωB97M(2) is a double hybrid.", "thermal_terms": "An ideal gas at 1 bar, of rigid rotors with PBE0-D3(BJ)'s unscaled harmonic vibrations. The entropy of modes under about 100 cm⁻¹ is damped by Grimme's formula. Only one conformer counts, so entropies and free energies of floppy molecules are rough. All the methods share these terms, and the spin–orbit shift.", "charges_and_bond_orders": "Intrinsic charges and spin populations come from the DFT code's own form of intrinsic atomic orbitals, and bond orders are Wiberg–Mayer indices in similar orbitals.", "spin_orbit_coupling": "Its shift is that of self-consistent two-component PBE0, in a triple-zeta basis with spin–orbit core potentials on heavy atoms. A light degenerate radical has its first-order lowering instead, and a free F, Cl or Br atom has its hydride's shift plus that lowering (an atom's from the DFT code's built-in PBE atom)."}, "check_against_measurements": "This reaction counts as unchecked, as the check had too few cases like it. On 30 measured exchange enthalpies (nearly all the mean, per ligand, of replacing all of a centre's halides, methyls or hydrides with HF or water), ωB97M-V is off by a mean of 5 kJ/mol (11%), and passes the marks that were set beforehand.", "check_of_the_search": "Of 139 random reactions that were searched again, with 2.5 times the effort and other random starts, 0 of 263 species and 2 of 32 saddles came out over 4 kJ/mol lower. The largest fall in a barrier was 41 kJ/mol (13%). The reaction enthalpies moved by a mean of 0.1 kJ/mol (0.04%). That leaves out 1 whose repeat hadn't ended.", "products_less_reactants": {"enthalpy_at_298_K_kJ_per_mol": {"ωB97M-V": 49.7, "PBE0-D3(BJ)": 53.4, "r²SCAN-D4": 54.3, "ωB97M(2)": 54.6}, "agreement": "The 4 values agree on its sign. They span 5 kJ/mol, or 10% of ωB97M-V's.", "its_parts_kJ_per_mol": {"ωB97M-V electronic energy": 49.3, "spin–orbit shift": -0.1, "PBE0-D3(BJ) zero-point energy": 4.2, "heating to 298 K": -3.7}, "PBE0-D3(BJ)_entropy_at_298_K_J_per_mol_K": 50, "ωB97M-V_Gibbs_energy_at_1_bar_kJ_per_mol": {"298 K": 35, "500 K": 23, "700 K": 11}, "D3(BJ)_dispersion's_part_of_PBE0's_value_kJ_per_mol": 20.0}, "barrier": {"path": "One step, in the reactant's spin, in which one molecule of silane passes a hydrogen to the centre and takes the ligand, through a four-membered ring. No other mechanism was searched, and one may be faster.", "search": "It's the lowest found in 64 tries with the learned potential OrbMol-v2, refined in ωB97M-V. Only the potential's own saddle, which lies close by, was followed downhill to both sides.", "check_against_measurements": "This kind of step is unchecked, as the check had no such case. A check on 9 measured activation energies (of β-hydride elimination from alkyls of B, Al and Ga, and of the decay of SiH4, Si2H6 and GeH4) missed its marks, as only 5 gave a saddle in PBE0. With ωB97M-V added for such saddles, 9 of the same cases give one, and ωB97M-V is off by a mean of 10 kJ/mol (6.3%), and most on Si2H6, whose saddle lies under its products. Its changes between like molecules are 83% off, and too few are clear for a verdict.", "notes": ["PBE0-D3(BJ) gave no saddle here that could be followed down to both sides, so for this barrier the structures and vibrations of the saddle and the reactants are ωB97M-V's."], "from_the_separate_reactants_to_the_saddle_without_tunnelling": {"enthalpy_at_298_K_kJ_per_mol": {"ωB97M-V": 54.8, "PBE0-D3(BJ)": 47.8, "r²SCAN-D4": 54.8, "ωB97M(2)": 53.9}, "agreement": "The 4 values agree on its sign. They span 7 kJ/mol, or 13% of ωB97M-V's.", "its_parts_kJ_per_mol": {"ωB97M-V electronic energy": 48.9, "spin–orbit shift": 0.3, "ωB97M-V zero-point energy": 11.5, "heating to 298 K": -5.9}, "ωB97M-V_entropy_at_298_K_J_per_mol_K": -181, "ωB97M-V_Gibbs_energy_at_1_bar_kJ_per_mol": {"298 K": 109, "500 K": 145, "700 K": 180}, "D3(BJ)_dispersion's_part_of_PBE0's_value_kJ_per_mol": -34.1}, "saddle_in_ωB97M-V_with_PBE0's_charges_and_orders": {"imaginary_wavenumber_cm⁻¹": 206, "breaking": [{"bond": "Si–H", "length_Å": 1.62, "order": 0.57}, {"bond": "Ta–N", "length_Å": 2.183, "order": 0.55}], "forming": [{"bond": "Ta–H", "length_Å": 2.031, "order": 0.21}, {"bond": "N–Si", "length_Å": 2.003, "order": 0.44}], "moving_hydrogen's_intrinsic_charge_e": -0.24, "centre's_intrinsic_charge_e": 1.32, "atoms_Å": "Ta 0.000 0.000 0.000; C 1.999 3.079 1.457; C 1.092 2.075 2.171; C 1.907 1.232 3.154; C -0.006 2.827 2.927; N 0.495 1.208 1.186; H 2.791 2.561 0.917; H 2.456 3.764 2.174; H 1.422 3.660 0.737; H 2.360 1.863 3.921; H 2.702 0.700 2.632; H 1.267 0.497 3.645; H -0.681 2.127 3.422; H -0.590 3.438 2.239; H 0.429 3.479 3.686; C 1.553 -2.871 -2.392; C 1.900 -1.426 -2.044; N 1.568 -1.068 -0.670; C 2.582 -1.482 0.299; C 3.836 -0.614 0.277; H 0.475 -3.034 -2.345; H 2.025 -3.570 -1.702; H 1.888 -3.118 -3.401; H 1.374 -0.755 -2.726; H 2.966 -1.256 -2.230; H 2.856 -2.531 0.131; H 2.143 -1.446 1.300; H 4.352 -0.671 -0.681; H 4.538 -0.930 1.050; H 3.569 0.428 0.453; C -2.870 -1.436 2.697; C -1.373 -1.219 2.501; N -0.927 -1.371 1.119; C -1.126 -2.714 0.572; C -0.320 -3.797 1.282; H -3.152 -1.206 3.725; H -3.165 -2.467 2.500; H -3.441 -0.787 2.032; H -0.821 -1.901 3.159; H -1.110 -0.211 2.817; H -2.189 -2.981 0.578; H -0.825 -2.706 -0.478; H -0.641 -3.933 2.314; H -0.440 -4.752 0.770; H 0.739 -3.537 1.284; C -2.839 1.986 0.781; C -3.006 1.192 -0.501; N -1.743 0.728 -1.094; C -1.986 -0.461 -1.944; C -2.850 -0.270 -3.186; H -3.819 2.287 1.151; H -2.245 2.883 0.620; H -2.346 1.393 1.550; H -3.538 1.801 -1.241; H -3.635 0.317 -0.301; H -1.009 -0.859 -2.271; H -2.440 -1.234 -1.316; H -3.036 -1.245 -3.637; H -3.814 0.168 -2.930; H -2.377 0.366 -3.929; Si -0.675 2.125 -2.055; H 0.426 0.983 -1.725; H -0.717 3.100 -0.951; H -1.839 2.317 -2.975; H 0.381 2.699 -2.966"}}, "rates": {"method": "Transition-state theory for this one path, with no tunnelling or recrossing, for a free precursor molecule in 100 Pa of the co-reactant. It's capped where the step or its reverse would outrun the collisions of hard spheres 5 Å across. It's the forward rate alone, in the high-pressure limit, so a small molecule at a reactor's pressure can be far slower, and a surface far faster. The rates aren't checked against measurements, and an error of 10 kJ/mol changes one 8-fold at 300 °C. The methods share their entropies, whose error can be tenfold too, and isn't in the spread.", "200 °C": {"log10_of_the_rate_per_s": {"ωB97M-V": -5.5, "PBE0-D3(BJ)": -4.7, "r²SCAN-D4": -5.5, "ωB97M(2)": -5.4}, "spread_across_methods_in_powers_of_ten": 0.8, "in_ωB97M-V": {"set_by": "the saddle", "ΔH_kJ_per_mol": 55, "log10_of_the_prefactor_of_exp(−ΔH/RT)_per_s": 0.6}}, "300 °C": {"log10_of_the_rate_per_s": {"ωB97M-V": -4.3, "PBE0-D3(BJ)": -3.7, "r²SCAN-D4": -4.3, "ωB97M(2)": -4.2}, "spread_across_methods_in_powers_of_ten": 0.6, "in_ωB97M-V": {"set_by": "the saddle", "ΔH_kJ_per_mol": 55, "log10_of_the_prefactor_of_exp(−ΔH/RT)_per_s": 0.7}}, "400 °C": {"log10_of_the_rate_per_s": {"ωB97M-V": -3.5, "PBE0-D3(BJ)": -2.9, "r²SCAN-D4": -3.5, "ωB97M(2)": -3.4}, "spread_across_methods_in_powers_of_ten": 0.5, "in_ωB97M-V": {"set_by": "the saddle", "ΔH_kJ_per_mol": 55, "log10_of_the_prefactor_of_exp(−ΔH/RT)_per_s": 0.8}}}, "species": [{"species": "Ta(NtBu)(NEt2)3", "name": "(tert-butylimido)tris(diethylamido)tantalum (TBTDET)", "formula": "C16H39N4Ta", "spin": "singlet", "starts_relaxed": {"by the learned potential": 68, "by DFT, until clearly higher": 2}, "in_PBE0-D3(BJ)": {"bonds_to_the_centre": [{"ligand": "NtBu", "count": 1, "distances_Å": {"Ta–N": 1.771}, "bond_order": 2.03, "relaxed_force_constant_N_per_m": 733, "ligand's_intrinsic_charge_e": -0.42}, {"ligand": "NEt2", "count": 2, "distances_Å": {"Ta–N": 1.992}, "bond_order": 0.95, "relaxed_force_constant_N_per_m": 332, "ligand's_intrinsic_charge_e": -0.3}, {"ligand": "NEt2", "count": 1, "distances_Å": {"Ta–N": 2.004}, "bond_order": 0.91, "relaxed_force_constant_N_per_m": 311, "ligand's_intrinsic_charge_e": -0.33}], "angles_degrees": {"N–Ta–N": [108, 110, 111]}, "centre's_charge_e": {"intrinsic": 1.37, "Bader": 2.55}, "dipole_moment_D": 1.63, "highest_filled_level_eV": -5.66, "orbital_gap_eV": 5.39, "zero_point_energy_kJ_per_mol": 1424.6, "entropy_at_298_K_J_per_mol_K": 795, "strongest_harmonic_infrared_bands_[cm⁻¹,km/mol]": [[1344, 386], [2990, 181], [3048, 213], [3124, 280], [3131, 226]], "atoms_Å": "Ta 0.000 0.000 0.000; C 0.859 3.814 0.607; C 1.082 2.603 1.514; C 2.575 2.450 1.807; C 0.326 2.798 2.829; N 0.607 1.427 0.855; H 1.384 3.675 -0.340; H 1.225 4.729 1.078; H -0.203 3.936 0.391; H 2.962 3.328 2.331; H 3.136 2.329 0.879; H 2.749 1.569 2.427; H 0.470 1.935 3.481; H -0.743 2.910 2.643; H 0.680 3.690 3.352; C 3.191 -0.200 -2.725; C 2.830 -0.259 -1.249; N 1.523 -0.829 -0.982; C 1.363 -2.220 -1.364; C 2.277 -3.186 -0.627; H 2.442 0.367 -3.283; H 3.264 -1.193 -3.172; H 4.158 0.290 -2.857; H 2.834 0.750 -0.838; H 3.611 -0.812 -0.710; H 1.492 -2.342 -2.449; H 0.325 -2.518 -1.166; H 3.327 -3.011 -0.868; H 2.044 -4.217 -0.901; H 2.152 -3.075 0.452; C -1.824 -0.484 3.474; C -0.622 -1.138 2.808; N -0.742 -1.251 1.367; C -1.680 -2.260 0.907; C -1.244 -3.695 1.169; H -1.672 -0.410 4.553; H -2.741 -1.053 3.310; H -1.972 0.521 3.077; H -0.449 -2.126 3.254; H 0.269 -0.548 3.024; H -2.673 -2.095 1.346; H -1.831 -2.130 -0.173; H -1.163 -3.902 2.236; H -1.971 -4.396 0.753; H -0.272 -3.895 0.715; C -2.804 2.047 0.117; C -2.285 1.721 -1.269; N -1.440 0.540 -1.285; C -1.562 -0.240 -2.501; C -1.001 0.442 -3.739; H -3.430 2.942 0.095; H -1.976 2.226 0.805; H -3.396 1.218 0.511; H -1.758 2.595 -1.674; H -3.140 1.544 -1.934; H -1.044 -1.199 -2.372; H -2.619 -0.495 -2.668; H -1.112 -0.195 -4.620; H -1.518 1.382 -3.938; H 0.059 0.660 -3.599"}}, {"species": "SiH4", "name": "silane", "formula": "H4Si", "smiles": "[SiH4]", "spin": "singlet"}, {"species": "Ta(NtBu)H(NEt2)2", "name": "(tert-butylimido)bis(diethylamido)hydridotantalum", "formula": "C12H30N3Ta", "spin": "singlet", "starts_relaxed": {"by the learned potential": 48, "by DFT, until clearly higher": 2}, "in_PBE0-D3(BJ)": {"bonds_to_the_centre": [{"ligand": "NtBu", "count": 1, "distances_Å": {"Ta–N": 1.767}, "bond_order": 2.05, "relaxed_force_constant_N_per_m": 743, "ligand's_intrinsic_charge_e": -0.4}, {"ligand": "H", "count": 1, "distances_Å": {"Ta–H": 1.792}, "bond_order": 0.78, "relaxed_force_constant_N_per_m": 184, "ligand's_intrinsic_charge_e": -0.33}, {"ligand": "NEt2", "count": 1, "distances_Å": {"Ta–N": 1.982}, "bond_order": 1.01, "relaxed_force_constant_N_per_m": 348, "ligand's_intrinsic_charge_e": -0.27}, {"ligand": "NEt2", "count": 1, "distances_Å": {"Ta–N": 1.971}, "bond_order": 1.01, "relaxed_force_constant_N_per_m": 349, "ligand's_intrinsic_charge_e": -0.24}], "angles_degrees": {"H–Ta–N": [103, 106, 107], "N–Ta–N": [109, 113, 117]}, "centre's_charge_e": {"intrinsic": 1.24, "Bader": 2.41}, "dipole_moment_D": 2.87, "highest_filled_level_eV": -6.24, "orbital_gap_eV": 5.92, "zero_point_energy_kJ_per_mol": 1078.9, "entropy_at_298_K_J_per_mol_K": 661, "strongest_harmonic_infrared_bands_[cm⁻¹,km/mol]": [[1344, 340], [1801, 193], [3021, 105], [3044, 104], [3129, 213]], "atoms_Å": "Ta 0.000 0.000 0.000; C -3.448 -0.355 -1.843; C -2.343 -1.397 -1.665; C -2.903 -2.612 -0.927; C -1.818 -1.824 -3.036; N -1.268 -0.827 -0.911; H -3.847 -0.055 -0.872; H -3.052 0.531 -2.342; H -4.269 -0.756 -2.442; H -3.265 -2.324 0.062; H -2.131 -3.372 -0.800; H -3.734 -3.052 -1.484; H -1.405 -0.964 -3.564; H -2.618 -2.258 -3.642; H -1.027 -2.567 -2.925; H 0.609 1.219 -1.164; C -3.126 0.432 2.194; C -2.223 1.427 1.485; N -0.821 1.029 1.482; C -0.133 1.344 2.726; C 0.343 2.786 2.802; H -3.078 -0.535 1.690; H -2.830 0.288 3.235; H -4.162 0.777 2.186; H -2.557 1.546 0.453; H -2.318 2.416 1.950; H -0.791 1.126 3.576; H 0.724 0.675 2.847; H -0.487 3.485 2.689; H 1.061 2.995 2.006; H 0.822 2.987 3.763; C 3.829 -0.235 0.210; C 2.539 -0.288 1.010; N 1.517 -1.169 0.466; C 1.880 -2.566 0.456; C 0.735 -3.466 0.055; H 3.620 0.044 -0.824; H 4.339 -1.199 0.212; H 4.511 0.502 0.639; H 2.753 -0.552 2.057; H 2.137 0.744 1.044; H 2.723 -2.732 -0.225; H 2.237 -2.846 1.459; H -0.108 -3.355 0.739; H 0.382 -3.217 -0.946; H 1.056 -4.509 0.063"}}, {"species": "SiH3(NEt2)", "name": "(diethylamino)silane", "formula": "C4H13NSi", "spin": "singlet", "starts_relaxed": {"by the learned potential": 32, "by DFT, until clearly higher": 3}, "in_PBE0-D3(BJ)": {"bonds_to_the_centre": [{"ligand": "H", "count": 2, "distances_Å": {"Si–H": 1.486}, "bond_order": 0.94, "relaxed_force_constant_N_per_m": 279, "ligand's_intrinsic_charge_e": -0.14}, {"ligand": "H", "count": 1, "distances_Å": {"Si–H": 1.497}, "bond_order": 0.89, "relaxed_force_constant_N_per_m": 264, "ligand's_intrinsic_charge_e": -0.17}, {"ligand": "NEt2", "count": 1, "distances_Å": {"Si–N": 1.716}, "bond_order": 0.9, "relaxed_force_constant_N_per_m": 422, "ligand's_intrinsic_charge_e": -0.33}], "angles_degrees": {"H–Si–H": [107, 111], "H–Si–N": [108, 116]}, "centre's_charge_e": {"intrinsic": 0.78, "Bader": 2.83}, "dipole_moment_D": 1.19, "highest_filled_level_eV": -6.34, "orbital_gap_eV": 6.12, "zero_point_energy_kJ_per_mol": 431.2, "entropy_at_298_K_J_per_mol_K": 389, "strongest_harmonic_infrared_bands_[cm⁻¹,km/mol]": [[972, 349], [1232, 136], [2149, 175], [2213, 217], [3125, 86]], "atoms_Å": "Si 0.000 0.000 0.000; H 1.128 -0.502 -0.828; H -1.266 -0.701 -0.338; H -0.195 1.442 -0.351; C 2.005 1.199 2.777; C 1.722 -0.152 2.136; N 0.367 -0.321 1.645; C -0.693 -0.312 2.636; C -0.598 -1.451 3.636; H 1.388 1.362 3.662; H 1.808 2.013 2.076; H 3.050 1.262 3.088; H 2.402 -0.301 1.293; H 1.956 -0.949 2.850; H -0.728 0.644 3.178; H -1.646 -0.389 2.105; H -1.461 -1.437 4.306; H -0.575 -2.414 3.122; H 0.296 -1.376 4.257"}}], "run_times": ["search over shapes, conformers and spins, with the learned potential OrbMol-v2, 4 runs (5 to 60 atoms): 10 to 1,004 s each on 4 vCPUs (AMD EPYC, Intel Xeon).", "PBE0-D3(BJ) relaxations and vibrations, in the DFT code (60 atoms): 1,046 s on 32 vCPUs (AMD EPYC).", "single points in four functionals, with PBE0's charges and bond orders, in the DFT code, 3 runs (60 to 65 atoms): 303 to 801 s each on 32 vCPUs (AMD EPYC).", "PBE0-D3(BJ) relaxations and vibrations, in the DFT code (5 atoms): 10 s on 4 vCPUs (AMD EPYC).", "single points in four functionals, with PBE0's charges and bond orders, in the DFT code, 2 runs (5 atoms): 12 s each on 4 vCPUs (AMD EPYC).", "PBE0-D3(BJ) relaxations and vibrations, in the DFT code (46 atoms): 813 s on 16 vCPUs (AMD EPYC).", "single points in four functionals, with PBE0's charges and bond orders, in the DFT code (46 atoms): 293 s on 16 vCPUs (AMD EPYC).", "PBE0-D3(BJ) relaxations and vibrations, in the DFT code (19 atoms): 48 s on 8 vCPUs (AMD EPYC).", "single points in four functionals, with PBE0's charges and bond orders, in the DFT code (19 atoms): 47 s on 8 vCPUs (AMD EPYC).", "PBE0 single points without and with spin–orbit coupling, in the DFT code, 3 runs (60 to 65 atoms): 28 to 81 s each on 32 vCPUs (AMD EPYC).", "PBE0 single points without and with spin–orbit coupling, in the DFT code, 3 runs (5 to 19 atoms): 2 to 10 s each on 4 vCPUs (AMD EPYC).", "PBE0 single points without and with spin–orbit coupling, in the DFT code (46 atoms): 24 s on 16 vCPUs (AMD EPYC).", "search for the saddle point, with the learned potential OrbMol-v2 (65 atoms): 11,675 s on 4 vCPUs (AMD EPYC).", "PBE0-D3(BJ) saddle search and vibrations, in the DFT code (65 atoms): 3,315 s on 32 vCPUs (AMD EPYC).", "ωB97M-V saddle search, relaxations and vibrations, in the DFT code (65 atoms): 194 s on one H200."]}